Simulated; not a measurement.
{"formula": "MnNiPdAl", "space_group": "F-43m", "property": "plasma frequency and Fermi velocity", "method": {"name": "r²SCAN", "program": "The DFT code and BoltzTraP2 26.3.1", "known_error": "In our tests on 28 metals, its plasma frequencies missed the measured ones by 13% in the median and were mostly too high, most of all in the magnets Fe and FeSn, at 1.7 and 2.6 times the measured."}, "notes": ["BoltzTraP2 interpolated the bands from 145 irreducible k-points. The sums over the Fermi surface are at 300 K, without spin–orbit coupling. The plasma frequency is Drude's, unscreened. All electrons are taken to have one mean free path λ, which isn't calculated. Correlations that make electrons heavier are left out.", "These are the figures of the magnetic order that is given, and can change much with that order.", "The remaining notes are on the crystal's structure and ground state.", "r²SCAN can give a metal moments that are too large, or that the real one lacks, and can choose the wrong order."], "structure": {"cell": {"a": 5.977}, "sites": [["Mn", "4a", 0, 0, 0], ["Ni", "4c", 0.25, 0.25, 0.25], ["Pd", "4d", 0.75, 0.75, 0.75], ["Al", "4b", 0.5, 0.5, 0.5]], "relaxed_in": "r²SCAN", "starting_structure": "a calculated one from the Open Quantum Materials Database"}, "values": {"plasma_frequency_eV": 6.99, "rms_fermi_velocity_1e5_m_per_s": 6.8, "resistivity_times_mean_free_path_1e-16_ohm_m2": 7.72, "spin_polarisation_of_current_percent": 47}, "ground_state": {"method": "r²SCAN", "program": "dft", "energy_above_hull_meV_per_atom": 62, "magnetic_order": "ferromagnetic"}, "notes_on_the_results": {"notes": ["The mean plasma frequency is 5.99 eV for the majority spin and 3.61 eV for the minority spin, which add in squares. In these sums the two spins have 0.17 and 0.37 states per eV and atom, with root-mean-square velocities of 10.5 and 4.22 × 10⁵ m/s. With one relaxation time, the current's spin polarisation is 47%, in favour of the majority spin."]}, "run_times": {"this_property": ["r²SCAN single point with band energies, 3 runs (4 atoms, 16×16×16 k-mesh, spin-polarised): from 17 s (bands at 56 k-points) to 45 s (bands at 320 k-points) on 4 vCPUs, summing to 85 s.", "BoltzTraP2, band interpolation and Boltzmann transport, 2 runs (4 atoms, 6 bands): 16 s (145 irreducible k-points) and 17 s (56 irreducible k-points) on 4 vCPUs (Intel Xeon).", "Together these used 7.9 vCPU-minutes."]}}